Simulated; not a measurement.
{"formula": "NbVNi4", "space_group": "C2/m", "property": "relaxed structure and formation energy", "method": {"name": "r²SCAN", "program": "dft", "known_error": "On magnetic metals in our tests, it missed measured formation enthalpies by 0.08 eV per atom and volumes by 2% on average. Its competing phases and elements may have used any of our builds. Put on one zero, their energies agreed within 0.13 meV per atom in nine of ten, but about one magnetic run in fifty ended in another state."}, "notes": ["A learned potential took the relaxation's first steps, and DFT finished it. No distortion of lower symmetry was looked for, except any that an order of spins or orbitals brings, so the crystal may be unstable against one.", "The hull is built from a list of measured and predicted phases of these elements, in the same method. Most of those were relaxed by a learned potential and then loosely by DFT, which in a few left the potential's cell as it was.", "In our tests the cohesive energies of 22 transition metals missed by 0.4 eV per atom on average, and a compound carries its elements' errors in proportion.", "The states at the Fermi level are averaged over about 0.1 eV.", "A label such as Ni1 counts that element's sites, in the structure's order.", "The formation energy is relative to bcc Nb, bcc V and ferromagnetic fcc Ni.", "Our list of phases has no other structure of this formula, so none was compared."], "caution": "Some of these results are doubtful; see the notes after them.", "structure": {"cell": {"a": 8.153, "b": 3.528, "c": 5.292, "beta": 108.86}, "sites": [["Nb", "2a", 0, 0, 0], ["V", "2c", 0, 0, 0.5], ["Ni", "4i", 0.328, 0, 0.6566], ["Ni", "4i", 0.3329, 0, 0.1756]], "relaxed_in": "r²SCAN", "before_relaxation": {"source": "a calculated one from the Alexandria database", "space_group": "C2/m", "cell": {"a": 8.216, "b": 3.626, "c": 5.251, "beta": 108.94}, "sites": [["Nb", "2a", 0, 0, 0], ["V", "2c", 0, 0, 0.5], ["Ni", "4i", 0.3268, 0, 0.6565], ["Ni", "4i", 0.3332, 0, 0.1761]]}}, "values": {"formation_energy_eV_per_atom": -0.211, "energy_above_hull_meV_per_atom": 45, "cohesive_energy_eV_per_atom": 5.16, "band_gap_eV": 0.0, "states_at_fermi_level_per_eV_per_atom": 0.68, "unenhanced_sommerfeld_coefficient_mJ_per_K2_per_mol_of_atoms": 1.61, "density_g_per_cm3": 8.73, "volume_Å3_per_atom": 12.0, "magnetic_order": "antiferromagnetic", "kind_of_order_is_decided_in_this_method": true, "net_moment_μB_per_formula_unit": 0.0, "dimensions_of_bonding": 3, "is_polar": false, "nearest_neighbours_Å": {"Ni–Ni": 2.47, "V–Ni": 2.53, "Nb–Ni": 2.57}, "neighbours": {"Nb": "10 Ni (2 at 2.57, 4 at 2.58 and 4 at 2.59 Å) and 2 V at 2.65 Å [cuboctahedron]", "V": "10 Ni (6 at 2.53 and 4 at 2.55 Å) and 2 Nb at 2.65 Å [cuboctahedron]", "Ni1": "7 Ni at 2.47 to 2.73 Å, 3 V (1 at 2.53 and 2 at 2.55 Å) and 2 Nb at 2.59 Å [cuboctahedron]", "Ni2": "7 Ni at 2.53 to 2.73 Å, 2 V at 2.53 Å and 3 Nb (1 at 2.57 and 2 at 2.58 Å) [cuboctahedron]"}, "shortest_distances_of_other_pairs_Å": {"Nb–Nb": 3.53, "V–V": 3.53}, "lowest_mixture_of_other_formulas": [{"formula": "NbNi3", "space_group": "Pmmn", "share_of_atoms": 0.667, "formation_energy_eV_per_atom": -0.281, "structure_is_from": "the Materials Project"}, {"formula": "V3Ni2", "space_group": "P2/m", "share_of_atoms": 0.208, "formation_energy_eV_per_atom": -0.192, "structure_is_from": "the Materials Project"}, {"formula": "VNi2", "space_group": "Immm", "share_of_atoms": 0.125, "formation_energy_eV_per_atom": -0.226, "structure_is_from": "the Materials Project"}], "energy_above_that_mixture_meV_per_atom": 45}, "notes_on_the_results": {"notes": ["Only some starts reach its moments, and DFT often gives such a metal moments that the real one lacks, so this one's may not be real."]}, "run_times": {"relaxation_and_ground_state": ["The learned potential PET-OMat, first guess at the structure, which DFT may not use (6 atoms): 7 s on 4 vCPUs (AMD EPYC).", "r²SCAN single point, 21 runs (6 atoms): from 8 s (480 k-points, light settings) to 29 s (480 k-points, spin-polarised, light settings) on 4 vCPUs (AMD EPYC), summing to 6.3 min.", "r²SCAN single point, 15 runs: from 7 s (6 atoms, 800 k-points, spin-polarised, light settings) to 43 s (12 atoms, 768 k-points, spin-polarised) on 16 vCPUs (AMD EPYC), summing to 5.2 min.", "r²SCAN relaxation, 5 runs: from 14 s (6 atoms, 576 k-points, 8 steps) to 55 s (12 atoms, 294 k-points, spin-polarised, 5 steps) on 16 vCPUs (AMD EPYC), summing to 2.7 min.", "r²SCAN single point with band energies (12 atoms, 768 k-points, bands at 424 k-points, spin-polarised): 68 s on 16 vCPUs (AMD EPYC).", "Together these used 2.8 vCPU-hours."]}}